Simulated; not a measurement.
{"formula": "LaF3", "space_group": "Pmmn", "property": "spin–orbit splittings at the band edges", "method": {"name": "r²SCAN with spin–orbit coupling", "program": "dft", "known_error": "In our tests on 11 semiconductors with no atom heavier than tellurium, r²SCAN's split-off energies were typically 5% under the measured ones (in Carrier and Wei, arXiv:cond-mat/0403409), while its gaps are usually too narrow, and its spin splittings have had only one test against measurement (Sakano et al., arXiv:1205.3005)."}, "notes": ["The bands, and so the gap, were made self-consistent with spin–orbit coupling, with no atom moved.", "The crystal has an inversion, which with time reversal keeps every level twofold, so no band's spins are split.", "The remaining notes are on the crystal's structure and ground state.", "The gap of a halide in r²SCAN is typically 25 to 35% too narrow, by our tests."], "caution": "Some of these results are doubtful; see the notes after them.", "values": {"r²SCAN_gap_without_the_coupling_eV": 6.27, "r²SCAN_gap_with_the_coupling_eV": 6.26, "valence_top_at": "Γ", "conduction_bottom_at": "Γ", "valence_spin_splitting_meV": 0, "valence_spin_splitting_coefficient_α_eV_Å": 0, "conduction_spin_splitting_meV": 0, "conduction_spin_splitting_coefficient_α_eV_Å": 0}, "measured": ["Measured on LaF3 (P-3c1): band gap 9.7 eV.", "Measured on LaF3 (P-3c1): band gap 11.2 eV (at an unstated temperature)."], "structure": {"origin_choice": 2, "cell": {"a": 4.149, "b": 5.262, "c": 4.642}, "sites": [["La", "2a", 0.25, 0.25, 0.224], ["F", "2b", 0.25, 0.75, 0.116], ["F", "4e", 0.25, 0.0031, 0.6715]], "relaxed_in": "r²SCAN", "starting_structure": "a calculated one from the Materials Project"}, "ground_state": {"method": "r²SCAN", "program": "dft", "energy_above_hull_meV_per_atom": 95, "magnetic_order": "none"}, "notes_on_the_results": {"notes": ["Without the coupling, the valence edge at Γ has three levels within 173 meV. With it, the second pair of levels there lies 120 meV lower than the first, and the third 261 meV lower. The closest fit to one threefold level has a split-off energy of 165 meV. That doesn't count as a value, since without the coupling another level lies only 191 meV beyond them, and may be among those pairs.", "Without the coupling, the conduction edge isn't a threefold level that lies clear of the other bands, so it gets no split-off energy.", "The remaining notes are on the crystal's structure and ground state.", "The crystal lies 95 meV per atom above another structure of this formula, a measured one (COD 9017319) in space group P-3c1."]}, "run_times": {"this_property": ["r²SCAN+SOC single point with band energies (8 atoms, 96 k-points, with a search for the band edges over many further k-points): 7 s on 16 vCPUs (AMD EPYC)."]}}